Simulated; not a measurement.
{"material": "amorphous SiO₂/largely crystalline HfO₂ with an oxide layer of 75% Rb and 25% Mg", "family": "dipole layers between amorphous silica and largely crystalline hafnia", "design": {"dopant": "Rb", "codopant": "Mg", "share": 25}, "added_cations_1e14_per_cm2": {"Mg": 1.81, "Rb": 5.44}, "method": "Learned potentials made this structure. NEP89 quenched the two films, and PET-MAD relaxed them, and then, with every mass set to 25 u, melted the middle of the stack at 5000 K, held it at 3200 K for 4.5 ps, cooled it to 1400 K in 9 ps and then to 100 K, and relaxed it. r²SCAN at 500 eV (PAW, Γ point, dipole correction) then relaxed it for up to 12 steps, towards 0.12 eV/Å. Atoms tagged 0 stayed where the potentials put them, and those tagged 2 moved as one body. The undoped stacks' and crystalline oxides' values were calculated beforehand in the DFT code, with the same PAW files. A threshold shift is the vacuum step of a blank, which is the same stack with a layer of HfO₂, less this stack's.", "check_against_measurements": "This method missed its check: for six elements, differences between mean shifts were 0.32 V off, where 0.25 was allowed and predicting no change gives 0.44. That supports a large change's direction, and not its size. The other quantities are unchecked. No measured shift was compared for Rb.", "limits": "There is no silicon channel, gate metal or fixed charge, and the layer was put at the interface by hand. The potentials have no explicit long-range electrostatics. PET-MAD's energies favour large dipoles more than r²SCAN's do, so it probably exaggerates differences between layers. The slab's free faces can set its gap. The melt's height is fixed by an assumed volume for each oxide, which the added thickness mostly repeats.", "note": "This is one small glass. Its step scatters from glass to glass by 0.6 to 1.2 V, depending on the layer, so only the mean of many is a prediction. A state's shares are as the DFT code divides it among the atoms, and another division would give other shares.", "zero_of_the_shifts": "The blank only adds HfO₂ to HfO₂, which should shift nothing, yet its vacuum step lies 0.26 ± 0.05 V from that of the stack with no layer, for an unknown cause. So the zero of these shifts is unsure by about that much, and those from the blank were mostly more negative than the measured ones.", "threshold_shift_of_all_cells_V": {"mean": -1.719, "standard_error": 0.12, "cells": 122, "mean_from_the_stack_with_no_layer": -1.463}, "r2SCAN": {"vacuum_step_hafnia_less_silica_eV": -0.495, "slab_gap_eV": 4.016, "highest_filled_state_shares": {"Si": 0.0, "O": 0.95, "Hf": 0.05, "Rb": 0.0, "Mg": 0.0}, "lowest_empty_state_shares": {"Si": 0.09, "O": 0.57, "Hf": 0.16, "Rb": 0.11, "Mg": 0.07}, "threshold_shift_V": -1.045, "largest_force_left_eV_per_angstrom": 0.092, "dopants": {"Mg": {"effective_coordination_number": 3.36, "oxygen_bond_angstrom": 1.94, "share_of_its_oxygens_on_Si": 1.0, "share_of_its_oxygens_on_Hf": 0.43}, "Rb": {"effective_coordination_number": 6.17, "oxygen_bond_angstrom": 2.933, "share_of_its_oxygens_on_Si": 0.57, "share_of_its_oxygens_on_Hf": 0.57}}, "Si_O_Si_bridges": 43, "oxygens_on_one_Si": 10, "O_O_bonds": 0}, "structure_from_the_learned_potentials": {"cell_angstrom": [10.5, 10.5, 30.0], "elements": "Si O Si O O O O Si Si Si O Si Si O O O O O Si O O O Si Si O O Si O O Si Si O Si O O O O O Si O O Si O O O O O Si Si O O O O Si Si O O O O O O Si Si O O O O Si O Si O O O Hf Hf O Hf Hf O Hf Hf O O O O O O O O O Hf Hf Hf O O O O O O O Hf Hf Hf Hf O O O O Hf O O O Hf O O Hf O O O O O Hf O O O O O Hf O O O O Hf O Hf Hf Hf Hf O O O O O Hf Rb Mg O Rb O Rb O O Rb Rb O Rb Mg", "tags": "1111100100001101100111010101011000010011100001010010110000011100101110112221112112112111112221111212111212121111121222121121221211121111121112211111111111111", "positions_angstrom": [[6.514, 6.515, 10.169], [0.684, 7.308, 13.486], [1.791, 4.02, 10.886], [3.34, 0.782, 12.63], [9.478, 0.403, 10.472], [4.228, 0.771, 6.36], [3.615, 0.023, 8.714], [0.692, 6.597, 10.335], [8.544, 1.323, 6.476], [1.654, 8.799, 6.98], [7.317, 7.693, 6.457], [6.32, 3.353, 6.512], [7.09, 3.788, 11.745], [7.421, 2.796, 10.463], [10.498, 6.438, 8.901], [6.764, 5.191, 11.053], [10.285, 7.649, 11.081], [3.289, 8.769, 6.811], [4.272, 9.977, 7.329], [6.926, 7.72, 11.211], [2.902, 7.322, 14.892], [8.612, 6.862, 13.056], [1.027, 1.058, 6.191], [6.274, 2.003, 9.48], [3.034, 5.487, 8.377], [6.928, 0.512, 9.616], [7.544, 6.204, 7.099], [2.273, 7.054, 10.278], [8.376, 9.32, 8.34], [8.422, 10.063, 13.69], [0.563, 0.245, 14.713], [3.107, 3.1, 7.486], [0.102, 6.146, 7.321], [7.594, 2.522, 5.927], [7.888, 10.376, 6.06], [1.179, 9.285, 15.126], [9.104, 5.886, 6.792], [1.35, 9.315, 8.521], [1.909, 1.146, 12.031], [0.748, 0.699, 13.101], [0.707, 5.199, 11.224], [2.081, 4.222, 8.021], [1.308, 1.248, 7.796], [0.946, 4.78, 7.014], [2.177, 1.953, 5.413], [1.707, 2.817, 11.949], [8.712, 1.345, 8.12], [7.082, 7.504, 12.888], [7.343, 9.203, 7.06], [6.665, 4.953, 6.519], [7.814, 0.929, 13.104], [1.139, 9.95, 5.933], [7.217, 8.95, 13.77], [3.454, 5.995, 9.85], [8.544, 0.18, 9.244], [5.803, 9.532, 7.452], [6.145, 2.661, 7.99], [0.892, 7.412, 6.671], [7.179, 6.339, 8.678], [9.412, 0.005, 14.954], [1.434, 3.599, 9.376], [1.366, 7.622, 14.98], [2.012, 0.276, 8.908], [4.918, 3.121, 5.675], [3.268, 4.747, 10.917], [10.025, 1.533, 5.831], [1.773, 0.646, 10.477], [9.904, 7.765, 12.634], [4.887, 2.133, 10.213], [3.613, 2.255, 6.186], [4.89, 6.683, 9.95], [9.505, 9.304, 12.761], [2.058, 9.672, 22.738], [9.064, 8.001, 23.869], [0.325, 5.564, 22.26], [0.281, 6.482, 20.207], [9.111, 2.615, 21.592], [7.196, 2.58, 14.504], [9.074, 4.575, 22.766], [3.7, 4.267, 19.12], [5.659, 7.123, 19.867], [7.315, 6.756, 23.996], [8.856, 2.822, 15.526], [7.26, 1.286, 21.504], [5.563, 1.609, 23.443], [8.873, 4.833, 17.936], [7.016, 8.49, 19.639], [5.612, 5.525, 18.566], [3.994, 0.993, 21.271], [6.033, 3.715, 15.596], [3.806, 0.274, 23.276], [7.307, 0.273, 23.287], [5.562, 8.009, 23.862], [2.057, 9.474, 20.184], [3.813, 6.071, 20.346], [1.192, 8.063, 18.204], [0.646, 3.85, 17.182], [3.817, 9.196, 24.579], [5.156, 0.555, 18.131], [9.065, 1.605, 23.459], [0.739, 9.921, 18.786], [1.842, 2.212, 17.411], [2.188, 7.37, 19.877], [3.825, 5.568, 22.259], [3.663, 3.213, 17.239], [2.064, 1.609, 23.441], [7.482, 6.017, 20.279], [2.054, 7.102, 22.062], [7.269, 4.148, 19.201], [3.782, 3.678, 21.217], [8.896, 2.828, 19.576], [5.453, 3.076, 19.432], [1.918, 2.71, 21.595], [5.575, 4.582, 22.756], [0.024, 1.212, 17.907], [0.304, 0.271, 23.286], [5.555, 7.101, 22.056], [3.815, 6.754, 23.999], [6.18, 1.145, 15.502], [0.31, 9.191, 24.587], [2.527, 0.357, 18.05], [3.878, 10.41, 19.486], [7.304, 9.194, 24.587], [9.653, 9.561, 19.836], [2.074, 4.579, 22.757], [0.315, 6.75, 24.005], [7.268, 3.734, 21.228], [7.33, 5.566, 22.258], [0.315, 3.795, 21.202], [4.18, 8.416, 19.312], [1.348, 1.379, 15.551], [5.564, 9.674, 22.727], [5.519, 2.27, 17.056], [9.168, 7.332, 18.132], [9.352, 2.879, 17.487], [8.878, 7.774, 20.004], [5.604, 2.605, 21.66], [2.061, 8.004, 23.867], [7.306, 2.666, 17.713], [2.202, 5.666, 18.554], [0.326, 1.297, 21.472], [9.068, 7.098, 22.061], [9.058, 9.668, 22.741], [0.203, 6.027, 17.854], [4.017, 4.943, 14.315], [4.778, 1.826, 12.023], [0.487, 6.653, 15.964], [4.075, 9.601, 15.824], [2.277, 2.761, 19.438], [7.785, 10.137, 17.619], [8.399, 3.534, 12.666], [5.908, 6.705, 13.526], [3.775, 8.382, 12.39], [0.133, 4.391, 14.147], [5.925, 3.195, 12.739], [7.237, 6.264, 16.101], [8.816, 1.745, 11.637]]}, "structure_after_r2SCAN": {"cell_angstrom": [10.5, 10.5, 30.0], "elements": "Si O Si O O O O Si Si Si O Si Si O O O O O Si O O O Si Si O O Si O O Si Si O Si O O O O O Si O O Si O O O O O Si Si O O O O Si Si O O O O O O Si Si O O O O Si O Si O O O Hf Hf O Hf Hf O Hf Hf O O O O O O O O O Hf Hf Hf O O O O O O O Hf Hf Hf Hf O O O O Hf O O O Hf O O Hf O O O O O Hf O O O O O Hf O O O O Hf O Hf Hf Hf Hf O O O O O Hf Rb Mg O Rb O Rb O O Rb Rb O Rb Mg", "tags": "1111100100001101100111010101011000010011100001010010110000011100101110112221112112112111112221111212111212121111121222121121221211121111121112211111111111111", "positions_angstrom": [[6.495, 6.614, 10.135], [0.653, 7.592, 13.388], [1.769, 4.114, 10.879], [3.303, 0.911, 12.649], [9.503, 0.471, 10.438], [4.228, 0.771, 6.36], [3.615, 0.023, 8.714], [0.671, 6.684, 10.328], [8.544, 1.323, 6.476], [1.654, 8.799, 6.98], [7.317, 7.693, 6.457], [6.32, 3.353, 6.512], [7.089, 3.892, 11.659], [7.4, 2.884, 10.39], [10.498, 6.438, 8.901], [6.764, 5.315, 11.032], [10.225, 7.748, 11.011], [3.289, 8.769, 6.811], [4.272, 9.977, 7.329], [6.915, 7.863, 11.113], [2.834, 7.585, 14.839], [8.552, 7.052, 13.017], [1.027, 1.058, 6.191], [6.268, 2.01, 9.481], [3.034, 5.487, 8.377], [6.938, 0.527, 9.636], [7.544, 6.204, 7.099], [2.255, 7.131, 10.237], [8.376, 9.32, 8.34], [8.332, 10.249, 13.589], [0.48, 0.481, 14.63], [3.107, 3.1, 7.486], [0.102, 6.146, 7.321], [7.594, 2.522, 5.927], [7.888, 10.376, 6.06], [1.106, 9.548, 15.083], [9.104, 5.886, 6.792], [1.35, 9.315, 8.521], [1.888, 1.252, 11.999], [0.677, 0.816, 13.003], [0.696, 5.295, 11.228], [2.081, 4.222, 8.021], [1.308, 1.248, 7.796], [0.946, 4.78, 7.014], [2.177, 1.953, 5.413], [1.674, 2.911, 11.926], [8.712, 1.345, 8.12], [7.026, 7.691, 12.798], [7.343, 9.203, 7.06], [6.665, 4.953, 6.519], [7.719, 1.1, 12.986], [1.139, 9.95, 5.933], [7.128, 9.135, 13.691], [3.436, 6.062, 9.829], [8.544, 0.18, 9.244], [5.803, 9.532, 7.452], [6.145, 2.661, 7.99], [0.892, 7.412, 6.671], [7.179, 6.339, 8.678], [9.326, 0.222, 14.836], [1.423, 3.641, 9.383], [1.299, 7.896, 14.901], [2.012, 0.276, 8.908], [4.918, 3.121, 5.675], [3.249, 4.831, 10.914], [10.025, 1.533, 5.831], [1.787, 0.696, 10.462], [9.834, 7.955, 12.554], [4.878, 2.114, 10.21], [3.613, 2.255, 6.186], [4.87, 6.758, 9.901], [9.384, 9.48, 12.639], [1.944, 10.07, 22.575], [8.95, 8.398, 23.705], [0.211, 5.962, 22.097], [0.17, 6.859, 20.041], [9.0, 3.013, 21.447], [7.152, 2.797, 14.406], [8.959, 4.972, 22.602], [3.596, 4.654, 18.953], [5.553, 7.51, 19.697], [7.2, 7.153, 23.833], [8.807, 3.066, 15.419], [7.138, 1.68, 21.346], [5.448, 2.006, 23.279], [8.779, 5.193, 17.812], [6.902, 8.889, 19.511], [5.507, 5.9, 18.396], [3.878, 1.39, 21.106], [5.98, 3.988, 15.424], [3.691, 0.67, 23.112], [7.192, 0.67, 23.124], [5.447, 8.406, 23.698], [1.966, 9.84, 20.045], [3.719, 6.461, 20.178], [1.088, 8.436, 18.06], [0.551, 4.191, 17.037], [3.702, 9.592, 24.415], [5.073, 0.913, 18.008], [8.95, 2.002, 23.295], [0.643, 10.292, 18.656], [1.753, 2.56, 17.268], [2.095, 7.755, 19.715], [3.711, 5.965, 22.095], [3.567, 3.565, 17.069], [1.949, 2.006, 23.277], [7.365, 6.408, 20.115], [1.939, 7.499, 21.898], [7.163, 4.529, 19.056], [3.668, 4.08, 21.05], [8.786, 3.195, 19.44], [5.345, 3.448, 19.262], [1.807, 3.102, 21.436], [5.461, 4.979, 22.592], [-0.068, 1.576, 17.788], [0.19, 0.668, 23.122], [5.441, 7.498, 21.893], [3.7, 7.151, 23.836], [6.117, 1.41, 15.418], [0.196, 9.588, 24.424], [2.437, 0.718, 17.904], [3.779, 10.783, 19.338], [7.19, 9.591, 24.424], [9.558, 9.934, 19.695], [1.96, 4.976, 22.594], [0.201, 7.147, 23.842], [7.155, 4.128, 21.072], [7.215, 5.962, 22.095], [0.204, 4.186, 21.044], [4.077, 8.792, 19.126], [1.232, 1.672, 15.415], [5.449, 10.071, 22.563], [5.432, 2.618, 16.931], [9.056, 7.707, 17.979], [9.267, 3.229, 17.38], [8.766, 8.157, 19.849], [5.488, 2.998, 21.5], [1.946, 8.402, 23.704], [7.211, 3.054, 17.571], [2.098, 6.028, 18.404], [0.217, 1.687, 21.309], [8.953, 7.495, 21.897], [8.944, 10.066, 22.578], [0.09, 6.37, 17.74], [3.927, 5.192, 14.204], [4.778, 1.912, 12.04], [0.366, 6.955, 15.846], [4.031, 9.85, 15.738], [2.175, 3.134, 19.271], [7.702, 10.5, 17.479], [8.409, 3.659, 12.562], [5.817, 6.911, 13.388], [3.711, 8.563, 12.301], [0.089, 4.623, 14.089], [5.907, 3.343, 12.648], [7.141, 6.584, 15.964], [8.843, 1.866, 11.561]]}, "run_times": ["melt and quench of 2 cells with the learned potential PET-MAD, 64 runs (157 atoms): 2,213 to 6,063 s each on 4 vCPUs (AMD EPYC, Intel Xeon).", "r²SCAN relaxation, 122 runs (157 atoms): 121 to 1,077 s each on 16 vCPUs (AMD EPYC, Intel Xeon).", "HSE06 single point, 4 runs (157 atoms): 434 to 821 s each on 16 vCPUs (AMD EPYC, Intel Xeon)."]}